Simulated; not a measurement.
{"formula": "MnFeZn2", "space_group": "P4mm", "property": "relaxed structure and formation energy", "method": {"name": "r²SCAN", "program": "dft", "known_error": "On magnetic metals in our tests, it missed measured formation enthalpies by 0.08 eV per atom and volumes by 2% on average. Its competing phases and elements may have used any of our builds. Put on one zero, their energies agreed within 0.13 meV per atom in nine of ten, but about one magnetic run in fifty ended in another state."}, "notes": ["A learned potential took the relaxation's first steps, and DFT finished it. No distortion of lower symmetry was looked for, except any that an order of spins or orbitals brings, so the crystal may be unstable against one.", "The hull is built from a list of measured and predicted phases of these elements, in the same method. Most of those were relaxed by a learned potential and then loosely by DFT, which in a few left the potential's cell as it was.", "In our tests the cohesive energies of 22 transition metals missed by 0.4 eV per atom on average, and a compound carries its elements' errors in proportion.", "The states at the Fermi level are averaged over about 0.1 eV.", "A label such as Zn1 counts that element's sites, in the structure's order.", "The formation energy is relative to antiferromagnetic δ-Mn (lower in r²SCAN than its usual form), ferromagnetic bcc Fe and hcp Zn.", "Our list of phases has no other structure of this formula, so none was compared.", "r²SCAN puts the magnetic metals Cr, Fe and Co too low in energy beside many of their compounds, so one that has been made can seem unstable, most of all where that element is among its competing phases. In our tests, the formation energies of CoSb, Co₂P, Zr₂Co, HfCo₂, FeGe, FeSi and Cr₃Si lay about 0.1 to 0.2 eV per atom above measured ones, but those of Pt's alloys with Cr or Fe (CrPt₃, FePt, FePt₃ and Fe₃Pt) lay about as far below.", "r²SCAN can give a metal moments that are too large, or that the real one lacks, and can choose the wrong order."], "caution": "Some of these results are doubtful; see the notes after them.", "values": {"formation_energy_eV_per_atom": -0.009, "energy_above_hull_meV_per_atom": 70, "cohesive_energy_eV_per_atom": 2.72, "band_gap_eV": 0.0, "states_at_fermi_level_per_eV_per_atom": 0.37, "unenhanced_sommerfeld_coefficient_mJ_per_K2_per_mol_of_atoms": 0.88, "density_g_per_cm3": 7.41, "volume_Å3_per_atom": 13.52, "magnetic_order": "ferromagnetic", "kind_of_order_is_decided_in_this_method": false, "net_moment_μB_per_formula_unit": 6.36, "dimensions_of_bonding": 3, "is_polar": true, "nearest_neighbours_Å": {"Fe–Fe": 2.63, "Mn–Mn": 2.63, "Zn–Zn": 2.63}, "neighbours": {"Mn": "4 Mn at 2.63 Å, 4 Fe at 2.68 Å and 4 Zn at 2.74 Å [cuboctahedron]", "Fe": "4 Fe at 2.63 Å, 4 Zn at 2.65 Å and 4 Mn at 2.68 Å [cuboctahedron]", "Zn1": "8 Zn (4 at 2.63 and 4 at 2.72 Å) and 4 Fe at 2.65 Å [cuboctahedron]", "Zn2": "8 Zn (4 at 2.63 and 4 at 2.72 Å) and 4 Mn at 2.74 Å [cuboctahedron]"}, "lowest_mixture_of_other_formulas": [{"formula": "MnZn2", "space_group": "P6_3/mmc", "share_of_atoms": 0.75, "formation_energy_eV_per_atom": -0.105, "structure_is_by_analogy": true}, {"formula": "Fe", "share_of_atoms": 0.25}], "energy_above_that_mixture_meV_per_atom": 70}, "structure": {"cell": {"a": 2.633, "c": 7.805}, "sites": [["Mn", "1a", 0, 0, 0], ["Fe", "1b", 0.5, 0.5, 0.2469], ["Zn", "1a", 0, 0, 0.4884], ["Zn", "1b", 0.5, 0.5, 0.7426]], "relaxed_in": "r²SCAN", "before_relaxation": {"source": "a calculated one from the Alexandria database", "space_group": "P4mm", "cell": {"a": 2.643, "c": 7.265}, "sites": [["Mn", "1a", 0, 0, 0], ["Fe", "1b", 0.5, 0.5, 0.2145], ["Zn", "1a", 0, 0, 0.4631], ["Zn", "1b", 0.5, 0.5, 0.7463]]}}, "notes_on_the_results": {"notes": ["The magnetic order is undecided, since the lowest states are too close to rank with confidence."]}, "run_times": {"relaxation_and_ground_state": ["The learned potential PET-OMat, first guess at the structure, which DFT may not use (4 atoms): 9 s on 4 vCPUs (AMD EPYC).", "r²SCAN single point, 16 runs (spin-polarised): from 15 s (4 atoms, 864 k-points, light settings) to 66 s (16 atoms, 216 k-points, light settings) on 4 vCPUs (Intel Xeon), summing to 6.5 min.", "r²SCAN single point, 5 runs (spin-polarised): from 13 s (8 atoms, 486 k-points, light settings) to 25 s (16 atoms, 216 k-points, light settings) on 16 vCPUs (Intel Xeon), summing to 97 s.", "r²SCAN relaxation, 2 runs (4 atoms, spin-polarised): 23 s (726 k-points, 5 steps) and 54 s (768 k-points, 11 steps) on 4 vCPUs (Intel Xeon).", "r²SCAN relaxation, 6 runs (spin-polarised): from 20 s (8 atoms, 392 k-points, 7 steps) to 67 s (16 atoms, 200 k-points, 9 steps) on 16 vCPUs (Intel Xeon), summing to 3.9 min.", "r²SCAN single point with band energies (4 atoms, 3,888 k-points, bands at 355 k-points, spin-polarised): 35 s on 16 vCPUs (Intel Xeon).", "Together these used 2.2 vCPU-hours."]}}